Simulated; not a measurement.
{"formula": "CeIrAl", "space_group": "Pnma", "property": "vacancy", "of": {"defect": "Al vacancy", "charge": 0}, "method": {"name": "r²SCAN supercell, relaxed in a fixed cell", "program": "dft", "known_error": "In 25 pure metals the vacancy's energy was 0.3 eV from the measured one on average and up to 1.1 eV off; no alloy or metallic compound was checked, and of magnetic compounds only two oxides, whose O vacancies were 0.3 and 0.9 eV too high."}, "notes": ["The values leave out spin–orbit coupling.", "The remaining notes are on the crystal's structure and ground state.", "r²SCAN leaves the 4f electron of trivalent Ce at the Fermi level, which can make an insulator a metal. A partly filled 4f shell has several states in r²SCAN, and a calculation can end in one that is up to 0.1 eV per atom above the lowest."], "caution": "Some of these results are doubtful; see the notes after them.", "values": {"formation_energy_with_its_atom_put_in_its_element_eV": null, "element_as": null, "change_of_net_moment_muB": null}, "structure": {"cell": {"a": 6.883, "b": 4.33, "c": 7.929}, "sites": [["Ce", "4c", 0.0379, 0.25, 0.1805], ["Ir", "4c", 0.2624, 0.25, 0.8818], ["Al", "4c", 0.1329, 0.25, 0.5607]], "relaxed_in": "r²SCAN", "starting_structure": "a calculated one from the Materials Project"}, "ground_state": {"method": "r²SCAN", "program": "dft", "energy_above_hull_meV_per_atom": 0, "magnetic_order": "antiferromagnetic", "kind_of_order_is_decided_in_this_method": false}, "notes_on_the_results": {"notes": ["Those differ slightly, which adds to the error of any difference between the runs, and can by itself fail a check.", "Its energy isn't settled. It changes the moments of atoms over 5.1 Å away by up to 0.5 μB, so the supercell has left the crystal's magnetic state. In a supercell of 72 atoms that repeats every 10.5 Å, the calculation gave 2.25 eV for the vacancy on Al, against fcc Al (space group Fm-3m). The cell's net moment changed by 0.72 μB. A lone vacancy's energy in this crystal may be very different, so nothing here counts as a value. A learned potential (PET-OMat) gave DFT its first guess.", "The remaining notes are on the crystal's structure and ground state.", "The magnetic order is undecided, since the lowest states are too close to rank with confidence. DFT often gives a metal weak moments that the real one lacks, so this one's may not be real.", "In its magnetic order, a distortion shifts atoms by up to 0.03 Å, which is averaged out in the structure that is given."]}, "run_times": {"this_property": ["The learned potential PET-OMat, relaxations of a supercell with a vacancy (71 atoms, 2 defect positions): 38 s on 16 vCPUs (AMD EPYC).", "r²SCAN relaxation in a fixed cell, 4 runs (16 k-points, spin-polarised): from 12 min (72 atoms, 6 steps) to 31 min (71 atoms, 10 steps) on 16 vCPUs, summing to 80 min.", "r²SCAN single point (24 atoms, 324 k-points, spin-polarised): 6.2 min on 16 vCPUs (AMD EPYC).", "r²SCAN single point (24 atoms, 48 k-points, spin-polarised): 3.2 min on 4 vCPUs (Intel Xeon 6975P-C).", "r²SCAN single point, 5 runs (spin-polarised): from 2.1 min (71 atoms, 16 k-points) to 51 min (71 atoms, 108 k-points) on 16 vCPUs (Intel Xeon), summing to 90 min.", "Together these used 47 vCPU-hours.", "Its runs, timed or not, include those on the perfect crystal, but not any shared ones behind its element's energy."]}}